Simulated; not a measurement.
{"formula": "V6O11F", "space_group": "Pm", "property": "orbital make-up of the electronic states", "method": {"name": "r²SCAN+U (U = 1 eV on V), with Löwdin's projections of the states", "program": "our DFT code", "known_error": "In our tests on eleven compounds of Cr to Ni, VASP's U, which acts on other orbitals than our DFT code's, gave the d states 1 to 9 points more of the valence edge, in one made the lowest empty state another band's, and moved the d states' centre up by up to 0.4 eV and the anion's p down by up to 0.6 in the five where those were compared, while another choice of orbitals often changes a share by 10 to 60% of itself."}, "notes": ["Our DFT code projects the states on free atoms' orbitals, made orthogonal by Löwdin's method, and our own script averages over energy, so counts and shares are approximate.", "A shell's centre is the mean energy of the middle 80% of its filled states, over all its element's atoms, and its marks are the means around their 10% and 90% points. Its count includes its share of the bonds, so a formally empty shell has one too.", "What a shell has below the lowest energy that is counted, as in the 2s bands of N, O and F, is left out, so its count can be short.", "Energies are from the valence-band top, and states are counted down to −12 eV. A shell may have gaps between its marks, so its centre is a mean and needn't be a level. Weight in a distant band can pull a mark far out, and the centre too.", "The U lowers the filled states of the shell that it acts on and raises the empty ones, so these figures depend on its size.", "The shares of the highest filled and the lowest empty state are means over any states that are degenerate with them. Those within 0.3 eV can differ, since a flatter band nearby can outweigh that state.", "The rest of the states lies in shells that aren't named, such as most elements' outer s, or in no orbital, as between the atoms. Most metals' empty p shells aren't projected on, so their neighbours' counts and shares take in part of that weight.", "The remaining notes are on the crystal's structure and ground state.", "In our tests on oxides, the gap in r²SCAN with a U missed measured ones by 0.5 eV on average, and was about as often too wide as too narrow.", "r²SCAN+U can choose the wrong magnetic order, or give one to a crystal that really has none.", "With a U, an order of the d orbitals can distort a crystal far more than it really does."], "caution": "The crystal's structure or ground state is in some doubt; see the notes after the results.", "structure": {"cell": {"a": 6.453, "b": 2.982, "c": 9.91, "beta": 108.92}, "sites": [["V", "1a", 0, 0, 0], ["V", "1a", 0.2791, 0, 0.6649], ["V", "1a", 0.6109, 0, 0.3324], ["V", "1b", 0.1408, 0.5, 0.3318], ["V", "1b", 0.5047, 0.5, 0.9973], ["V", "1b", 0.7777, 0.5, 0.6677], ["O", "1a", 0.068, 0, 0.1968], ["O", "1a", 0.198, 0, 0.4684], ["O", "1a", 0.4135, 0, 0.8671], ["O", "1a", 0.5502, 0, 0.138], ["O", "1a", 0.7374, 0, 0.5283], ["O", "1a", 0.8689, 0, 0.799], ["O", "1b", 0.1009, 0.5, 0.6697], ["O", "1b", 0.1818, 0.5, 0.9995], ["O", "1b", 0.4368, 0.5, 0.3331], ["O", "1b", 0.5034, 0.5, 0.6631], ["O", "1b", 0.7772, 0.5, 0.9994], ["F", "1b", 0.8287, 0.5, 0.3339]], "relaxed_in": "r²SCAN+U (U = 1 eV on V)", "starting_structure": "a calculated one from the Alexandria database"}, "values": {"filled_shells": {"V 3d": {"electrons_per_atom": 2.9, "centre_eV": -3.52, "lower_mark_eV": -6.5, "upper_mark_eV": -0.4}, "O 2p": {"electrons_per_atom": 4.9, "centre_eV": -4.18, "lower_mark_eV": -6.3, "upper_mark_eV": -2.2}, "F 2p": {"electrons_per_atom": 5.6, "centre_eV": -6.7, "lower_mark_eV": -7.9, "upper_mark_eV": -4.4}}, "shares_within_0.3_eV_of_the_valence_band_top_percent": {"V 3d": 77, "O 2p": 21, "F 2p": 1, "the rest": 2}, "shares_within_0.3_eV_of_the_conduction_band_bottom_percent": {"V 3d": 86, "O 2p": 12, "the rest": 2}, "shares_of_the_highest_filled_state_percent": {"V 3d": 71, "O 2p": 27, "F 2p": 1, "the rest": 1}, "shares_of_the_lowest_empty_state_percent": {"V 3d": 92, "O 2p": 7, "the rest": 1}, "other_spins_edge_below_the_valence_band_top_eV": 1.33, "other_spins_edge_above_the_conduction_band_bottom_eV": 1.02, "top_and_bottom_have_opposite_spins": false}, "ground_state": {"method": "r²SCAN+U", "program": "our DFT code", "energy_above_hull_meV_per_atom": 14, "magnetic_order": "ferromagnetic"}, "notes_on_the_results": {"notes": ["The remaining notes are on the crystal's structure and ground state.", "The crystal's relaxation began in space group Amm2 with 18 atoms in the primitive cell, and didn't keep that symmetry.", "The electrons with a U may settle in several states, and this is the lowest that a search found in this cell."]}, "run_times": {"this_property": ["Our DFT code, r²SCAN+U single point with density of states (18 atoms, 150 k-points, 1,026-point k-mesh for the density of states, spin-polarised): 74 s on 16 vCPUs (AMD EPYC)."]}}